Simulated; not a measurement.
{"formula": "Ba3SnO", "space_group": "Imma", "property": "lattice thermal conductivity", "of": {"temperature_K": 600}, "method": {"name": "the phonons' Boltzmann equation with three-phonon, four-phonon and isotope scattering but none by electrons, and wave-like tunnelling between branches, on forces from r²SCAN+rVV10", "program": "The DFT code, phono3py 4.13 and FourPhonon 1.3, with our own scripts for the force constants", "known_error": "In our tests near 300 K, some in PBEsol, crystals that were too anharmonic for this method or had imaginary modes came out at 0.3 to 4 times the measured value."}, "notes": ["An element's sites are numbered in the order in which the structure lists them.", "The supercells' electrons are smeared by 0.2 eV, which weakens any anomaly that comes from the Fermi surface.", "Wavevectors q are in the reciprocal axes of the conventional cell. After ≡ comes the shortest equivalent one.", "The values leave out spin–orbit coupling."], "caution": "Some of these results are doubtful; see the notes after them.", "structure": {"cell": {"a": 7.686, "b": 10.868, "c": 7.695}, "sites": [["Ba", "4e", 0, 0.25, 0.0211], ["Ba", "8g", 0.25, 0.5106, 0.25], ["Sn", "4e", 0, 0.25, 0.5002], ["O", "4a", 0, 0, 0]], "relaxed_in": "r²SCAN+rVV10", "starting_structure": "a guess, made by putting other elements into another crystal's structure, and relaxing or resizing it with learned potentials"}, "values": {"conductivity_W_per_m_K": null}, "ground_state": {"method": "r²SCAN+rVV10", "program": "dft", "energy_above_hull_meV_per_atom": 0, "magnetic_order": "none"}, "notes_on_the_results": {"notes": ["The conductivity isn't settled, since at 600 K the calculated widths of its phonons are on average 17.2% of their frequencies, counting none as over 100%, and we trust this perturbation theory only up to 8%. The fitted force constants give no imaginary phonon.", "The solution itself came to 0.51 W/(m K), as a mean over directions. That and the figures below may be far off, and count as no values. In our tests, crystals that were too anharmonic mostly came out at 0.4 to 0.9 times their measured conductivities, but CuI at 4 times. The force constants were fitted to the forces in 128 randomly displaced supercells, without the long-range forces of Born charges, which need a gap.", "By direction, the solution came to 0.51 W/(m K) along a, 0.51 along b and 0.52 along c.", "In r²SCAN+rVV10 the crystal has no gap, or one of under 0.1 eV. Heat that electrons carry, which is most of a good metal's, is left out, and so is their scattering of phonons. In our test, InAs, InSb and black phosphorus, whose calculated gaps are under 0.1 eV, came within 13% of their measured conductivities. Cu, TiC and θ-TaN came within 15% of the lattice's part in published calculations that have that scattering, but W was 4 times as high. Al was about 2 to 3.5 times as high as published even without it. TiN, HfN, TaC and NbC, which were checked for their high values, were 4 to 9 times as high as published lattice parts.", "The heat capacity is 1.28 MJ/(m³ K). In displacements as large as classical thermal motion's, the cubic forces are 26% of the harmonic ones. The strongest bonds set that figure, which says little of a loosely held atom. Over all the modes, most of which carry little heat, the phonons' widths are on average 17.2% of their frequencies. Four-phonon collisions make 27% of the scattering of those that carry the heat.", "Half of the heat is carried by phonons below 58 cm⁻¹, and nine tenths below 239, in a spectrum that reaches 303 and whose widest gap runs from 160 to 178. Half is carried by free paths of over 0.93 nm, in modes that hold 15% of the heat capacity. Half is carried by phonons that are faster than 1.6 km/s, and half by those that live longer than 0.74 ps. These medians follow whichever modes still carry the heat, so more scattering can raise them.", "By frequency, in steps of 50 cm⁻¹ from zero, the shares of the heat are 44, 24, 10, 3, 13 and 7%. By branch, counted from the lowest at each wavevector, the first 6 carry 4, 7, 10, 7, 6 and 14%, and the other 24 together 53%.", "These are the 8 modes with the largest shares of the heat on this mesh of 810 wavevectors, each with its number of equivalent wavevectors, its frequency, speed and lifetime, and their joint share: branch 6 at q = (0, 1/5, 1/9), ×4, 29 cm⁻¹, 3.5 km/s, 4.2 ps, 1.6%; branch 6 at q = (1/9, 1/5, 1/9), ×8, 33 cm⁻¹, 3.2 km/s, 2.5 ps, 1.4%; branch 6 at q = (1/9, 1/5, 0), ×4, 29 cm⁻¹, 3.4 km/s, 3.7 ps, 1.4%; branch 6 at q = (1/9, 0, 1/9), ×4, 25 cm⁻¹, 3.4 km/s, 4.0 ps, 1.3%; branch 6 at q = (0, 1/5, 0), ×2, 22 cm⁻¹, 3.4 km/s, 4.8 ps, 1.2%; branch 3 at q = (1/9, 0, 1/9), ×4, 15 cm⁻¹, 2.0 km/s, 7.5 ps, 0.9%; branch 6 at q = (1/9, 0, 0), ×2, 18 cm⁻¹, 3.3 km/s, 4.7 ps, 0.8%; branch 2 at q = (0, 1/5, 0), ×2, 14 cm⁻¹, 2.1 km/s, 5.1 ps, 0.5%. The modes nearest Γ also stand for the longer waves that the mesh misses, so their shares, and those of the lowest frequencies, depend on the mesh. The four-phonon rates are sampled at random, so the lifetime and share of a mode that is scattered mostly that way can be far off.", "It would be 32% higher without four-phonon scattering, the same with one isotope of each element, and 1% lower by relaxation times, which treat every collision as resisting the flow. Tunnelling between modes gives 32% of it, or 0.16 W/(m K), which is left out of the shares of the heat above. Our own correction for the longest sound waves, which phono3py's mesh samples poorly, gives 3% of the conductivity. In grains of 100 nm, whose walls scatter every phonon, it is 0.50 W/(m K), or 98% as much. That includes 0.16 W/(m K) of tunnelling, which was calculated again with the walls' scattering added to the modes' widths. Of the heat in those grains, tunnelling aside, half is carried below 59 cm⁻¹ and nine tenths below 239, and the lowest three branches carry 21%. With tunnelling, the conductivity within such a grain is 0.50 W/(m K) along a, 0.50 along b and 0.51 along c. Tunnelling isn't calculated again for the mean values without four-phonon scattering and with one isotope of each element, but is held at 0.16 W/(m K).", "By the fitted force constants, the lowest optical mode at Γ is 3 cm⁻¹, with 100% of its kinetic energy on Ba (100% on Ba2); and the lowest mode of the waves that double the cell, at the zone-boundary point q = (0, 0, 1) ≡ (0, 1, 0), is 19 cm⁻¹, with 99% of its kinetic energy on Ba (99% on Ba2). Under 40 cm⁻¹ the fit can be off by tens of cm⁻¹, and can hide a weak instability. A mode can be low because its atoms are heavy, so these shares needn't show which atom is held most loosely.", "At 600 K its phonons are strongly damped. Heat then also shifts their frequencies, which is left out, and can change the value by a third or more.", "Its harmonic spectrum, by frozen waves, leaves it unsettled whether any mode is imaginary. The lowest came out at 4i cm⁻¹ at Γ.", "The remaining notes are on the crystal's structure and ground state.", "The crystal's relaxation began in space group Pnma with 20 atoms in the primitive cell, and ended within 0.03 Å of the higher symmetry of space group Imma.", "The ground state's bands, in r²SCAN+rVV10, touch or overlap only slightly, and that functional can close a real gap."]}, "run_times": {"this_property": ["Drawing of randomly displaced supercells: 1 s on 4 vCPUs (AMD EPYC).", "r²SCAN+rVV10 single point, 132 runs: from 14 s (30 atoms, 24 k-points) to 72 s (50 atoms, 36 k-points) on 16 vCPUs, summing to 64 min.", "phono3py and FourPhonon, phonon Boltzmann transport with three-phonon scattering and randomly sampled four-phonon processes, after a fit of force constants to given forces (10 atoms, 810 three-phonon q-points): 3.6 min on 16 vCPUs (Intel Xeon).", "Together these used 18 vCPU-hours."]}}